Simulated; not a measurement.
{"formula": "Sc4Rh5Al", "space_group": "P4/mmm", "property": "Bader charges", "method": {"name": "r²SCAN, with Bader's analysis of the density", "program": "our DFT code", "known_error": "In our tests on over 100 crystals, our DFT code's and VASP's mean charges of an element differed by 0.01 e in the median, and by about 0.3 e at most, in perchlorates, where our DFT code's match a calculation with all the electrons."}, "notes": ["Sites are numbered by element in the order of the structure's list, and are given only where an element's atoms differ by 0.05 e or more.", "A Bader charge is not an oxidation state: in a salt it's usually smaller, and in an alloy it also counts how the atoms share the space.", "Our own script averages the atoms' charges, and gives any maximum of the density on a bond between two like atoms of a non-metal or metalloid to those atoms.", "Electrons between the atoms, as in an electride, count as an atom's unless the density has a maximum there."], "values": {"mean_charges_e": {"Sc": 1.57, "Rh": -1.61, "Al": 1.77}, "charges_of_unlike_sites_e": {"Rh1": -1.56, "Rh2": -1.57, "Rh3": -1.68}, "mean_basin_volumes_Å3": {"Sc": 9.9, "Rh": 22.4, "Al": 6.8}}, "structure": {"cell": {"a": 3.17, "c": 15.779}, "sites": [["Sc", "2g", 0, 0, 0.1027], ["Sc", "2g", 0, 0, 0.3076], ["Rh", "1c", 0.5, 0.5, 0], ["Rh", "2h", 0.5, 0.5, 0.2046], ["Rh", "2h", 0.5, 0.5, 0.4099], ["Al", "1b", 0, 0, 0.5]], "relaxed_in": "r²SCAN", "starting_structure": "a calculated one from the Alexandria database"}, "ground_state": {"method": "r²SCAN", "program": "our DFT code", "energy_above_hull_meV_per_atom": 33, "magnetic_order": "none"}, "run_times": {"this_property": ["Our DFT code, r²SCAN single point with Bader charges (10 atoms, 576 k-points): 26 s on 4 vCPUs (AMD EPYC)."]}}